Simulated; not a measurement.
{"formula": "GdNiAl2", "space_group": "Cmcm", "property": "surface energy and work function", "of": {"face": "(0 0 1)", "termination": "Al, with GdNi at 1.33 Å beneath it as cut"}, "method": {"name": "r²SCAN on a slab", "program": "dft", "known_error": "In our r²SCAN tests on four faces of Fe and Ni, work functions were 0.25 to 1.0 eV too low, and Fe's mean surface energy matched measurement; other magnets' are untested."}, "notes": ["The slab was started in the crystal's magnetic order, and no other was tried at the face.", "The surface stress is rough: in our test on one face of a metal, it went from 0.8 to 1.9 N/m with the mesh and the thickness.", "The moments are sizes, for each element's outermost atoms, however deep those lie. Each is within a sphere whose radius is about 0.4 of its atom's shortest bond, so a change in that bond at the face changes the value by that alone.", "The cut breaks 19.1 Gd–Al (3.12 Å), 9.5 Al–Al (2.81 Å), 9.5 Ni–Al (2.44 Å) and 4.8 Gd–Gd (3.63 Å) bonds per nm², for the two new faces together.", "The slab is bare and stoichiometric. A learned potential (PET-OMat, with Tb for Gd) chose its cut and starting positions, from which r²SCAN relaxed it. A reconstruction may have been missed, and no other thickness was tried.", "The remaining notes are on the crystal's structure and ground state.", "r²SCAN can choose the wrong magnetic order in a metal."], "structure": {"cell": {"a": 4.054, "b": 10.357, "c": 6.866}, "sites": [["Gd", "4c", 0, 0.0569, 0.25], ["Ni", "4c", 0, 0.7834, 0.25], ["Al", "8f", 0, 0.3362, 0.056]], "relaxed_in": "r²SCAN", "starting_structure": "a calculated one from the Materials Project", "slab": {"atoms": 16, "thickness_A": 13.7, "surface_cell": {"a": 4.05, "b": 5.56, "gamma": 68.6}}}, "values": {"surface_energy_J_per_m2": 1.76, "work_function_eV": 4.05, "tensile_surface_stress_averaged_over_directions_N_per_m": 1.3, "outer_atoms_move_out_from_slab_middle_A": {"Al": -0.14}, "moment_within_spheres_of_topmost_atoms_μB": {"Gd": 7.19}, "their_moment_within_spheres_in_the_crystal_μB": {"Gd": 7.1}}, "ground_state": {"method": "r²SCAN", "program": "dft", "energy_above_hull_meV_per_atom": 0, "magnetic_order": "ferromagnetic"}, "run_times": {"this_property": ["The learned potential PET-OMat, first guess at the structure, which DFT may not use (8 atoms): 13 s on 4 vCPUs (AMD EPYC).", "The learned potential PET-OMat, screening and relaxations of candidate slabs, 3 runs (at most 96 atoms): from 33 s (1 face) to 2.6 min (13 faces) on 16 vCPUs, summing to 3.7 min.", "r²SCAN relaxation in a fixed cell (16 atoms, 54 k-points, spin-polarised, cell with vacuum, 3 steps): 24 s on 16 vCPUs (AMD EPYC).", "r²SCAN single point, 2 runs (spin-polarised): 5 s (16 atoms, 112 k-points, cell with vacuum) and 7 s (8 atoms, 1,536 k-points) on one H100 GPU.", "r²SCAN single point (8 atoms, 1,456 k-points, spin-polarised): 2.1 min on 4 vCPUs (Intel Xeon 6975P-C).", "r²SCAN relaxation in a fixed cell, 2 runs (spin-polarised, cell with vacuum, 5 steps): 33 s (16 atoms, 81 k-points) and 92 s (48 atoms, 24 k-points) on 16 vCPUs.", "r²SCAN single point, 3 runs (spin-polarised): from 33 s (8 atoms, 1,960 k-points) to 3.2 min (48 atoms, 48 k-points, cell with vacuum) on 16 vCPUs (Intel Xeon), summing to 4.5 min.", "Together these used 3.0 vCPU-hours and 12 s of an H100.", "These runs were for 3 cuts of its faces together."]}}